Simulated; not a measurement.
{"formula": "Sc2CrH6", "space_group": "Fm-3m", "property": "effective masses", "method": {"name": "r²SCAN without spin–orbit coupling or phonons, as the bare bands' conductivity masses, averaged over each edge's carriers at 300 K", "program": "The DFT code and BoltzTraP2 26.3.1"}, "notes": ["The distance to the next band is the least at one k-point, among the states within 0.1 eV of the edge.", "The remaining notes are on the crystal's structure and ground state.", "r²SCAN puts the magnetic metals Cr, Fe and Co too low in energy beside many of their compounds, so this crystal's energy above the hull may be too high."], "caution": "Some of these results are doubtful; see the notes after them.", "structure": {"cell": {"a": 6.539}, "sites": [["Sc", "8c", 0.25, 0.25, 0.25], ["Cr", "4a", 0, 0, 0], ["H", "24e", 0.2563, 0, 0]], "relaxed_in": "r²SCAN", "starting_structure": "a calculated one from the Alexandria database"}, "values": {"electron_mass_mₑ": 0.66, "electron_density_of_states_mass_mₑ": 1.3, "effective_density_of_conduction_states_at_300_K_per_cm3": 3.8e+19, "conduction_bottom_at": "X", "distance_to_the_next_conduction_band_eV": 1.17, "hole_mass_mₑ": 5.5, "hole_density_of_states_mass_mₑ": 16, "effective_density_of_valence_states_at_300_K_per_cm3": 1.6e+21, "valence_top_at": "W", "distance_to_the_next_valence_band_eV": 0.0}, "ground_state": {"method": "r²SCAN", "program": "dft", "energy_above_hull_meV_per_atom": 13, "magnetic_order": "none"}, "notes_on_the_results": {"notes": ["The gap of these bands, 0.75 eV, is well under HSE06's with spin–orbit coupling, 1.43, but HSE06 can overstate the gaps of such compounds, so either may be the nearer.", "The remaining notes are on the crystal's structure and ground state.", "At its size, the gap in r²SCAN is typically 20 to 40% too narrow, by our tests, and can be under half the real one."], "on_the_method": {"known_error": "We have no test on bands as narrow as its holes', whose masses depend strongly on the functional, and whose real carriers often hop as small polarons."}}, "run_times": {"this_property": ["r²SCAN single point with band energies, 5 runs (9 atoms, 7×7×7 k-mesh): from 4 s (bands at 35 k-points) to 8 s (bands at 320 k-points) on 4 vCPUs (AMD EPYC), summing to 31 s.", "BoltzTraP2, band interpolation and Boltzmann transport (9 atoms, 4 bands, 300 irreducible k-points): 9 s on 4 vCPUs (AMD EPYC).", "Together these used 2.7 vCPU-minutes."]}}